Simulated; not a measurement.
{"formula": "LiY4Se5", "space_group": "I4/m", "property": "optical response and colour of a metal", "method": {"name": "r²SCAN", "program": "dft", "known_error": "In our tests on 21 metals, its reflectance near 633 nm missed the measured one by 4 percentage points in the median, but by 19 to 28 in copper, TiN and AuAl₂, and in an earlier test by 38 in VN."}, "notes": ["The spectrum is that of independent particles, without local fields or spin–orbit coupling. The free electrons' damping isn't calculated, but taken as 0.1 eV. The transitions between bands are smeared by 0.1 eV, and their lifetimes, which would smooth peaks and dips, are left out.", "A reflectance is a flat surface's at normal incidence, and the colour is that of its mirror reflection in daylight. They and ε are means over polarisations. The film is free-standing and has that mean ε, and the sunlight is AM1.5G. The sphere is far smaller than the wavelength, and a value for a range is a mean over photon energy. The dip is the lowest clear local minimum from 390 to 750 nm, and its place is only rough.", "The lowest plasmon is taken as the first energy at which ε₁ rises through zero with an ε₂ under 2, or under 5 if that zero is sharp. The strongest peak of energy loss can lie far higher."], "structure": {"cell": {"a": 9.051, "c": 5.723}, "sites": [["Li", "2a", 0, 0, 0], ["Y", "8h", 0.1991, 0.3991, 0], ["Se", "2b", 0, 0, 0.5], ["Se", "8h", 0.0964, 0.7071, 0]], "relaxed_in": "r²SCAN", "starting_structure": "a calculated one from the Alexandria database"}, "values": {"unscreened_plasma_energy_of_free_electrons_eV": 4.3, "least_unscreened_plasma_energy_over_polarisations_eV": 3.68, "polarisation_of_plasmon_and_onset": "along c", "lowest_plasmon_eV": 2.16, "interband_onset_eV": null, "width_of_clear_window_above_plasmon_eV": 1.37, "reflectance_percent": {"450 nm": 8, "550 nm": 10, "633 nm": 48, "650 nm": 54}, "permittivity_at_633_nm": {"ε1": -1.5, "ε2": 1.7}, "dip_in_reflectance": {"wavelength_nm": 510, "reflectance_percent": 5}, "interband_ε2": {"0.5 eV": 11, "0.75 eV": 21, "1 eV": 17, "1.25 eV": 5.5, "1.5 eV": 2.7, "2 eV": 1.4, "3 eV": 0.85, "5 eV": 7.2}, "plasmonic_quality_−ε1/ε2_at_633_nm": 0.86, "colour_CIELAB": {"L*": 49, "a*": 40, "b*": 26, "C*": 48}, "sunlight_absorbed_by_an_opaque_piece_percent": 48, "daylight_through_a_10_nm_film_percent": 86, "width_of_hyperbolic_range_eV": 0.0, "absorption_of_a_small_sphere_in_water_um2_per_um3": {"400 to 700 nm": 23, "700 to 1350 nm": 21}, "mean_interband_ε2_from_800_to_2500_nm": 12}, "ground_state": {"method": "r²SCAN", "program": "dft", "energy_above_hull_meV_per_atom": 1, "magnetic_order": "none"}, "notes_on_the_results": {"notes": ["The free electrons' plasma energy is 4.30 eV (3.7 across c and 5.3 along c). The plasmon is given for light polarised along c, where the crystal conducts best. With the transitions between bands, the lowest plasmon lies at 2.16 eV, where that polarisation's ε₁ rises through zero and ε₂, with the free electrons' part, is 0.77.", "Up to 8 eV, the mean ε₂ of the transitions between bands has local peaks of 21 at 0.8 eV and 8.2 at 7.0 eV. For light polarised along c, the ε₂ of the transitions between bands is already over 1 at 0.3 eV, the lowest energy that is looked at, so no onset is given. But it falls under 1 higher up. Counting only energies below 5 eV, it stays there longest from 1.16 eV, and that stretch ends at 3.53 eV. It stays under 1 from the plasmon up to 3.53 eV, which is a clear window of 1.37 eV.", "At 633 nm, by axis, ε is −1.4 + 2.2i across c and −1.6 + 0.73i along c. Depending on the polarisation, it reflects 40% across c and 66% along c, a contrast of 27 points by the unrounded values.", "Between 0.5 and 5 eV, a small sphere of it in water absorbs with its most prominent peak at 1.78 eV, where its cross-section for each volume is 115 μm² per μm³ and ε is −3.5 + 0.94i for the polarisation that absorbs most. The sphere's plasmon needs ε₁ near −3.5 and a small ε₂.", "From 7.22 eV to 7.29 eV, ε₁ is negative for one polarisation and positive for another. But to count as hyperbolic it has to be larger in size than ε₂ in both, and no such range is 0.05 eV wide. Within that stretch it comes nearest at 7.26 eV, where ε is −0.13 + 7.8i across c and 0.15 + 8.2i along c.", "The remaining notes are on the crystal's structure and ground state.", "An estimate puts this formula's other structure higher. It rests on a stored DFT result in the DFT code's r²SCAN+rVV10, shifted by a fit to the scale of the DFT code's r²SCAN. Only the shift depends on a structure that a learned potential relaxed."]}, "run_times": {"this_property": ["r²SCAN single point with independent-particle optics (10 atoms, 256 k-points, 128-point k-mesh for the optics, 151 bands, k·p interpolation between the k-points): 92 s on 4 vCPUs (Intel Xeon)."]}}